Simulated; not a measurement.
{"formula": "FeAs2O7", "space_group": "C2", "property": "band gap", "method": {"name": "HSE06, without phonons or spin–orbit coupling", "program": "dft", "known_error": "In our tests on 44 magnetic insulators of 3d metals, HSE06 missed the measured gap, mostly an edge of absorption, by 0.7 eV on average, and was usually too wide."}, "notes": ["The least direct gap is taken within one spin.", "HSE06 can hold up moments and open a false gap in a compound that is really a metal, as many with one d electron or a mixed valence are.", "Coordinates of k are in the reciprocal axes of the conventional cell.", "The remaining notes are on the crystal's structure and ground state.", "r²SCAN+U can choose the wrong magnetic order, or give one to a crystal that really has none."], "caution": "The crystal's structure or ground state is in some doubt; see the notes after the results.", "structure": {"cell": {"a": 6.651, "b": 8.015, "c": 4.711, "beta": 102.81}, "sites": [["Fe", "2a", 0, 0, 0], ["As", "4c", 0.2106, 0.3533, 0.4066], ["O", "2b", 0, 0.4515, 0.5], ["O", "4c", 0.1114, 0.8259, 0.2823], ["O", "4c", 0.1405, 0.1638, 0.2783], ["O", "4c", 0.2426, 0.9906, 0.8434]], "relaxed_in": "r²SCAN+U (U = 2.5 eV on Fe)", "starting_structure": "a calculated one from the Alexandria database"}, "values": {"band_gap_eV": 0.16, "gap_type": "indirect", "valence_top_at": "zone-boundary point k = (0, 1, 0)", "conduction_bottom_at": "Γ", "least_direct_gap_eV": 0.63, "least_direct_gap_at": "zone-boundary point k = (0, 1, 0)", "sizes_of_the_largest_moments_within_atomic_spheres_μB": {"Fe": 3.58}}, "ground_state": {"method": "r²SCAN+U", "program": "dft", "energy_above_hull_meV_per_atom": 119, "band_gap_eV": 0.0, "magnetic_order": "ferromagnetic"}, "notes_on_the_results": {"notes": ["Both edges belong to the majority spin.", "The remaining notes are on the crystal's structure and ground state.", "The crystal comes out as a metal with its U, which suits insulators: a U favours moments, and an order of charges or orbitals that would open a gap can be missed."]}, "run_times": {"this_property": ["HSE06 single point with band energies, 3 runs (10 atoms, 128 k-points, spin-polarised): from 53 s (bands at 5 k-points) to 70 s (bands at 8 k-points) on 16 vCPUs (AMD EPYC), summing to 3.0 min.", "PBEsol+U single point, 2 runs (10 atoms, 3×3×3 k-mesh, spin-polarised): 7 s each on 4 vCPUs (AMD EPYC).", "PBEsol+U search for the lowest filling of the orbitals (10 atoms, 3×3×3 k-mesh, spin-polarised, light settings): 7 s on 4 vCPUs (AMD EPYC).", "Together these used 49 vCPU-minutes."]}}